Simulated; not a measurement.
{"formula": "ZnV2O6", "space_group": "Pbcn", "property": "electric field gradients and quadrupole couplings", "method": {"name": "r²SCAN", "program": "dft", "known_error": "In our tests on 74 crystals, 83 quadrupole couplings of various elements lay typically 10% from the measured ones, and within 25% four times in five, though small ones can be far off."}, "notes": ["The gradients are for atoms at rest. Vzz is the tensor's principal value of largest size. A coupling is the size of eQVzz/h, for the isotope's tabulated quadrupole moment Q (Stone, IAEA, INDC(NDS)-0833, 2021). A site's number counts its element's sites in the structure's order.", "The remaining notes are on the crystal's structure and ground state.", "In our tests on thirteen oxides of pentavalent V, the gap in r²SCAN was from 13% narrower than the measured one to 30% wider, and more often wider."], "caution": "Some of these results are doubtful; see the notes after them.", "values": {"sites": {"Zn": {"Vzz_1e21_V_per_m2": 2.16, "asymmetry": 0.14, "isotope": "67Zn", "quadrupole_coupling_size_MHz": 6.37, "highest_NQR_line_MHz": 1.9}, "V": {"Vzz_1e21_V_per_m2": 4.43, "asymmetry": 0.3, "Vzz_axis": "at 44° to its shortest bond (to O)", "isotope": "51V", "quadrupole_coupling_size_MHz": 5.57, "highest_NQR_line_MHz": 1.18}, "O1": {"Vzz_1e21_V_per_m2": -2.49, "asymmetry": 0.2, "isotope": "17O", "quadrupole_coupling_size_MHz": 1.54, "highest_NQR_line_MHz": 0.458}, "O2": {"Vzz_1e21_V_per_m2": -3.74, "asymmetry": 0.61, "isotope": "17O", "quadrupole_coupling_size_MHz": 2.32, "highest_NQR_line_MHz": 0.654}, "O3": {"Vzz_1e21_V_per_m2": 3.63, "asymmetry": 0.95, "isotope": "17O", "quadrupole_coupling_size_MHz": 2.25, "highest_NQR_line_MHz": 0.599}}}, "structure": {"cell": {"a": 13.515, "b": 5.589, "c": 4.778}, "sites": [["Zn", "4c", 0, 0.188, 0.25], ["V", "8d", 0.1627, 0.3158, 0.7464], ["O", "8d", 0.0837, 0.1247, 0.5988], ["O", "8d", 0.0984, 0.3997, 0.0516], ["O", "8d", 0.2467, 0.3644, 0.4046]], "relaxed_in": "r²SCAN", "starting_structure": "a calculated one from the Materials Cloud three-dimensional crystals database, as copied in the data set Massive Atomic Diversity"}, "ground_state": {"method": "r²SCAN", "program": "dft", "energy_above_hull_meV_per_atom": 10, "magnetic_order": "none"}, "notes_on_the_results": {"notes": ["By Löwdin's projections, V's d orbitals hold 3.17 electrons, and dxy + dx²−y² − (dxz + dyz)/2 − dz² is +0.07, with z along the axis of Vzz. These counts move charge from anions to cations, so they compare only between sites with like neighbours, and to about 0.03 electron. A positive imbalance makes Vzz more positive, but uneven p orbitals, which aren't counted, often outweigh it.", "Where the asymmetry is near 1, Vzz's sign and axis say little.", "The remaining notes are on the crystal's structure and ground state.", "Another structure of this formula, one from the Materials Project in space group C2/m, lies 6 meV per atom below the crystal."]}, "run_times": {"this_property": ["r²SCAN single point with electric field gradients (36 atoms, 100 k-points): 13 s on 16 vCPUs (AMD EPYC).", "r²SCAN single point (36 atoms, 100 k-points): 18 s on 16 vCPUs (AMD EPYC).", "Together these used 8.3 vCPU-minutes."]}}